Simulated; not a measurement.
{"step": "CH3CH* → CH2CH* + H*", "face": "CsCl-type RuSi(110)", "about": "Part of a network of reactions for the thermal atomic layer deposition of RuSi on itself. The slab was cut from the crystal at rev-vdW-DF2's lattice (a = 2.931 Å), and is 6.3 Å thick, with its lowest 50% of atoms held and Ru and Si outermost. In rev-vdW-DF2 it had the lowest surface energy of 8 endings of 5 low-index faces that aren't polar, each in its smallest cell, at chemical potentials midway between those of the film's equilibria with its two neighbouring solids. In rev-vdW-DF2's tests of this slab with Cl, CO and an adatom, a finer k-mesh than the energies' moved an energy of adsorption by up to 0.03 eV (1.5%), a wider cell (where the site was the same) by 0.02 eV (1.1%), and more held layers by 0.04 eV (2.2%), where the percentages are of those energies' mean size. The film is taken to be this form of the crystal, though it may grow in another, or be amorphous.", "method": "Plane-wave PAW DFT in our DFT code. rev-vdW-DF2 made the structures and vibrations, from starts that learned potentials proposed, and r²SCAN+rVV10, optB88-vdW and RPBE are single points on those structures. optB88-vdW is close kin to rev-vdW-DF2, so their agreement shows little, and RPBE has no dispersion, so it binds large fragments too weakly. A star marks what is adsorbed. Each fragment is alone in its cell on a clean face, where a film that grows is crowded and rough. Energies are electronic, with no zero-point energy unless they say so. The slab is Ru32Si32, with its lowest 32 atoms held, in a cell of 0.97 nm² by 22.5 Å, with a dipole correction. Its k-mesh is 2×2 shifted for structures and 3×3 for energies, which are extrapolated from a Gaussian smearing of 0.2 eV. Each energy had a search for lower electronic states. rev-vdW-DF2's also tested for a magnet, and the other methods have spin only where it found one. Wavenumbers are with the slab held still, so by the reduced mass the stretch of a bond to one of its atoms is too low, by up to about half where that atom is much the lighter. Reactants and products are each at their lowest found, and apart, from runs that aren't among those timed here. Atoms count as bonded within 1.22 times the sum of their covalent radii plus 0.1 Å, and hollows of different stacking aren't told apart.", "search": "The learned potential PET-MAD began 18 scans and 40 guesses with the bonds half made, and refined the lowest, which it also tried at 24 other places. Another learned potential climbed from 32 copies of the lowest tops. DFT tried 2 of the lowest paths, and a lower one may exist. Moves between sites and conformers are taken to be faster than the step. One calculator jumped between all these structures, which is the likely cause of any warning on its trajectory's energy.", "known_errors": ["Against 15 barriers of small molecules on Ru, Rh, Ir and NiAl, derived from measurements (three are those of functionals that match molecular beams, one of them RPBE), the mean absolute error was 0.41 eV (46% of the mean size) in rev-vdW-DF2, 0.50 (55%) in r²SCAN+rVV10, 0.35 (39%) in optB88-vdW and 0.16 (18%) in RPBE. On average rev-vdW-DF2 put the 7 from the gas 0.56 eV (77%) too low, the 5 splittings on the surface 0.29 eV (31%) too low and the 3 recombinations 0.28 eV (22%) too high. In rev-vdW-DF2, 29 differences between them of over 0.2 eV (0.87 on average) were 58% off, and 86% had the right sign. So rev-vdW-DF2 missed our pass mark (0.2 eV and 25%, with differences under 50% off and 85% right in sign). RPBE met it. Trends between faces are barely tested. No measured case had a halogen, a precursor or a large ligand, or was on Mo or a silicide.", "A random 162 steps were searched again on PET-MAD alone, about three times as hard and from another seed. In rev-vdW-DF2 its top was over 0.1 eV lower (about 14% of a typical barrier) in 24, and that much higher in 11. Only 10 of the lower ones were converged saddles that lead to the products, and those were at most 0.5 eV lower.", "As a test of the program alone, VASP made r²SCAN+rVV10 single points on the same structures for 1099 steps of smaller fragments without spin. Its barriers differed from our DFT code's by a mean 0.004 eV (0.6% of their mean size), and by at most 0.03."], "outcome": "The top is a saddle that was converged on DFT's forces, with a negative curvature along its mode. DFT relaxations from its two sides gave the structures before and after it. Those could stop at 0.05 eV/Å, so either may be a shelf and no true minimum.", "top_above_the_reactants_eV": {"rev-vdW-DF2": 0.37, "r²SCAN+rVV10": 0.33, "optB88-vdW": 0.47, "RPBE": 0.54, "range": "0.21 eV, 49% of their mean size (0.14 eV without RPBE)"}, "reaction_energy_eV": {"rev-vdW-DF2": -0.16, "r²SCAN+rVV10": -0.2, "optB88-vdW": -0.1, "RPBE": 0.02, "range": "0.22 eV, 183% of their mean size (0.10 eV without RPBE)", "signs": "too near zero to tell"}, "rates": {"about": "By transition-state theory, at kT/h over the highest in free energy of the top and the two sides, with no tunnelling, diffusion or count of equivalent paths. Where two fragments meet, a constant is per site, and is to be multiplied by both coverages. The adsorbate's atoms vibrate harmonically on a rigid slab, with imaginary modes and those under 50 cm⁻¹ raised to that, which understates the entropy of what is loosely bound.", "°C": [200, 300, 400], "forward": {"rev-vdW-DF2_zero_point_change_to_the_top_eV": -0.11, "rev-vdW-DF2_prefactor_over_the_top_at_300_°C_per_s": "2.7e+12", "log10_rate_constant_per_s": {"rev-vdW-DF2": [9.6, 10.1, 10.5], "r²SCAN+rVV10": [10.1, 10.5, 10.8], "optB88-vdW": [8.6, 9.3, 9.8], "RPBE": [7.8, 8.7, 9.3], "range": [2.3, 1.8, 1.5], "range_without_RPBE": [1.5, 1.2, 1.0]}}, "backward": {"rev-vdW-DF2_zero_point_change_to_the_top_eV": 0.0, "rev-vdW-DF2_prefactor_over_the_top_at_300_°C_per_s": "5.1e+12", "log10_rate_constant_per_s": {"rev-vdW-DF2": [7.0, 8.0, 8.7], "r²SCAN+rVV10": [7.0, 8.0, 8.7], "optB88-vdW": [6.6, 7.7, 8.4], "RPBE": [7.1, 8.1, 8.8], "range": [0.5, 0.4, 0.4], "range_without_RPBE": [0.4, 0.3, 0.3]}}}, "in_rev-vdW-DF2": {"apart": {"CH3CH*": "C to 2 Ru and 1 Si; H to 1 Ru", "CH2CH*": "C to 2 Ru and 1 Si; H to 1 Ru; C to 1 Ru", "H*": "H to 1 Ru"}, "along_the_path": {"before": {"eV_against_the_top_on_the_structures_mesh": -0.23, "parting_C3–H6_Å": 1.18, "bonded": "C to 2 Ru and 1 Si; H to 1 Ru (×2); C to 1 Ru"}, "top": {"eV_against_the_top_on_the_structures_mesh": 0.0, "parting_C3–H6_Å": 1.68, "bonded": "C to 2 Ru and 1 Si; H to 1 Ru (×2); C to 1 Ru"}, "after": {"eV_against_the_top_on_the_structures_mesh": -0.11, "parting_C3–H6_Å": 2.27, "bonded": "C to 2 Ru and 1 Si; H to 1 Ru; C to 1 Ru; H to 1 Ru and 1 Si"}}, "at_the_top": {"bonds_to_the_slab_Å": {"C1–Si(s)": [1.86], "C1–Ru(s)": [2.23, 2.3], "H2–Ru(s)": [1.93], "C3–Ru(s)": [2.28], "H6–Ru(s)": [1.65]}, "own_bonds_Å": {"C1–H2": 1.16, "C1–C3": 1.43, "C3–H4": 1.09, "C3–H5": 1.1}, "bader_charge_e": -0.89, "bader_charges_e": {"C1": -0.89, "H2": 0.01, "C3": -0.07, "H4": 0.06, "H5": 0.05, "H6": -0.05}, "work_function_eV": {"clean": 5.14, "with_it": 4.5}, "d_band_centre_of_the_bonded_atoms_when_clean_eV": -1.33, "largest_move_of_a_slab_atom_Å": 0.29, "wavenumbers_cm-1": "670i 175 250 348 405 457 539 784 873 1021 1061 1215 1309 1432 1862 2299 2997 3079", "structure_Å": "C1 0.00 0.00 1.27; H2 0.24 1.08 1.63; C3 -0.93 -0.63 2.16; H4 -0.77 -1.67 2.45; H5 -1.36 -0.01 2.95; H6 -2.48 -0.64 1.53; Si(s) 1.13 -0.82 0.04; Ru(s) -0.11 1.83 -0.11; Ru(s) -1.76 -0.58 0.04"}}, "run_times": ["a search for a fragment's poses with the learned potential PET-MAD (70 atoms): 107 s on 16 vCPUs (AMD EPYC).", "a search for a step's saddles with the learned potential PET-MAD (70 atoms): 904 s on 16 vCPUs (AMD EPYC).", "rev-vdW-DF2 search for a saddle and its ends in our DFT code, with the learned potential PET-MAD choosing the steps (70 atoms): 284 s on 16 vCPUs (AMD EPYC).", "rev-vdW-DF2 relaxation of a slab in our DFT code (64 atoms): 22 s on 16 vCPUs (AMD EPYC).", "rev-vdW-DF2 single point on a slab in our DFT code, with a search for lower electronic states, 3 runs (64 to 70 atoms): 13 to 191 s each on 16 vCPUs (AMD EPYC).", "r²SCAN+rVV10 single point on a slab in our DFT code, with a search for lower electronic states, 2 runs (64 to 70 atoms): 57 to 108 s each on 16 vCPUs (AMD EPYC, Intel Xeon).", "optB88-vdW single point on a slab in our DFT code, with a search for lower electronic states, 2 runs (64 to 70 atoms): 25 s each on 16 vCPUs (AMD EPYC).", "RPBE single point on a slab in our DFT code, with a search for lower electronic states, 2 runs (64 to 70 atoms): 15 to 20 s each on 16 vCPUs (AMD EPYC).", "searches for saddles and their ends with a learned potential, and not DFT (70 atoms): 17 s on one shared H100.", "rev-vdW-DF2 force constants of an adsorbate by finite differences in our DFT code (70 atoms): 287 s on 16 vCPUs (AMD EPYC)."]}